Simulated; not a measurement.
{"formula": "MgHf2Ir3", "space_group": "P4/mmm", "property": "plasma frequency and Fermi velocity", "method": {"name": "r²SCAN", "program": "The DFT code and BoltzTraP2 26.3.1", "known_error": "In our tests on 28 metals, its plasma frequencies missed the measured ones by 13% in the median and were mostly too high, most of all in the magnets Fe and FeSn, at 1.7 and 2.6 times the measured."}, "notes": ["BoltzTraP2 interpolated the bands from 1200 irreducible k-points. The sums over the Fermi surface are at 300 K, without spin–orbit coupling. The plasma frequency is Drude's, unscreened. All electrons are taken to have one mean free path λ, which isn't calculated. Correlations that make electrons heavier are left out."], "caution": "The crystal's structure or ground state is in some doubt; see the notes after the results.", "values": {"plasma_frequency_eV": 4.96, "rms_fermi_velocity_1e5_m_per_s": 6.52, "resistivity_times_mean_free_path_1e-16_ohm_m2": 14.0, "lowest_plasma_frequency_eV": 3.38, "highest_plasma_frequency_eV": 7.13, "resistivity_times_mean_free_path_along_best_axis_1e-16_ohm_m2": 6.74, "resistivity_times_mean_free_path_along_worst_axis_1e-16_ohm_m2": 30.6}, "structure": {"cell": {"a": 3.133, "c": 10.169}, "sites": [["Mg", "1a", 0, 0, 0], ["Hf", "2g", 0, 0, 0.3225], ["Ir", "1d", 0.5, 0.5, 0.5], ["Ir", "2h", 0.5, 0.5, 0.1651]], "relaxed_in": "r²SCAN", "starting_structure": "a calculated one from the Alexandria database"}, "ground_state": {"method": "r²SCAN", "program": "dft", "energy_above_hull_meV_per_atom": 70, "magnetic_order": "none"}, "notes_on_the_results": {"notes": ["The plasma frequency is 3.38 eV in the ab plane and 7.13 along c, with a root mean square of 4.96. On their own k-mesh, these sums have 0.37 states per eV and atom at the Fermi level.", "The resistivity times λ is 30.6 × 10⁻¹⁶ Ω m² in the ab plane and 6.74 along c, with a harmonic mean of 14.0.", "The remaining notes are on the crystal's structure and ground state.", "Started from a learned potential's guess instead, DFT relaxes the crystal into another form, with space group P4/mmm and 16.67 Å³ per atom, which is 20 meV per atom lower, and which the energy above the hull doesn't count."]}, "run_times": {"this_property": ["r²SCAN single point with band energies, 5 runs (6 atoms, 486 k-points): from 12 s (bands at 84 k-points) to 30 s (bands at 320 k-points) on 4 vCPUs (AMD EPYC), summing to 1.9 min.", "r²SCAN single point with band energies, 2 runs (6 atoms, 486 k-points): 10 s (bands at 480 k-points) and 18 s (bands at 1,200 k-points) on 16 vCPUs (AMD EPYC).", "BoltzTraP2, band interpolation and Boltzmann transport, 4 runs (6 atoms, 8 bands): from 13 s (84 irreducible k-points) to 23 s (1,200 irreducible k-points) on 4 vCPUs (AMD EPYC), summing to 64 s.", "Together these used 19 vCPU-minutes."]}}